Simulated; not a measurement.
{"formula": "KEuVO4", "space_group": "Cmcm", "property": "electric field gradients and quadrupole couplings", "method": {"name": "r²SCAN", "program": "dft", "known_error": "In our tests on 74 crystals, none a known magnet or with a U, 83 quadrupole couplings lay typically 10% from the measured ones, but small ones can be far off, and in four salts with nearly degenerate d orbitals Fe's Mössbauer splittings were mostly 1.6 to 3 times too large."}, "notes": ["The gradients are for atoms at rest. Vzz is the tensor's principal value of largest size. A coupling is the size of eQVzz/h, for the isotope's tabulated quadrupole moment Q (Stone, IAEA, INDC(NDS)-0833, 2021). A site's number counts its element's sites in the structure's order.", "Spin–orbit coupling is left out, which can move the gradients at and beside Eu. In our tests it moved some heavy elements' by next to nothing, and Bi's in Bi₂Se₃ by over half.", "We haven't compared a gradient at Eu with measurement, so the known error doesn't cover it.", "The gradients are those of the magnetic state, whose order, uneven filling of the orbitals or slight distortion can give a site a gradient or an asymmetry that the structure's symmetry forbids. Where it makes a site's atoms differ, the largest is given. An NQR line leaves out the hyperfine field of that order, which would split it.", "The remaining notes are on the crystal's structure and ground state.", "r²SCAN can make the volume of a compound of divalent Eu 5% too small.", "r²SCAN puts europium's filled 4f states too high, so the real gap may be much wider than r²SCAN's.", "r²SCAN can choose the wrong magnetic order, or give one to a crystal that really has none."], "caution": "Some of these results are doubtful; see the notes after them.", "values": {"sites": {"K": {"Vzz_1e21_V_per_m2": 2.08, "asymmetry": 0.89, "isotope": "39K", "quadrupole_coupling_size_MHz": 3.03, "highest_NQR_line_MHz": 1.71}, "Eu": {"Vzz_1e21_V_per_m2": 15.2, "asymmetry": 0.18, "isotope": "151Eu", "quadrupole_coupling_size_MHz": 332, "highest_NQR_line_MHz": 98.9}, "V": {"Vzz_1e21_V_per_m2": -1.15, "asymmetry": 0.04, "Vzz_axis": "along b", "isotope": "51V", "quadrupole_coupling_size_MHz": 1.45, "highest_NQR_line_MHz": 0.31}, "O1": {"Vzz_1e21_V_per_m2": -1.3, "asymmetry": 0.8, "isotope": "17O", "quadrupole_coupling_size_MHz": 0.803, "highest_NQR_line_MHz": 0.219}, "O2": {"Vzz_1e21_V_per_m2": 1.63, "asymmetry": 0.06, "isotope": "17O", "quadrupole_coupling_size_MHz": 1.01, "highest_NQR_line_MHz": 0.303}}}, "structure": {"cell": {"a": 5.922, "b": 9.813, "c": 7.727}, "sites": [["K", "4c", 0, 0.3145, 0.25], ["Eu", "4a", 0, 0, 0], ["V", "4c", 0, 0.6565, 0.25], ["O", "8f", 0, 0.2389, 0.5747], ["O", "8g", 0.2417, 0.5524, 0.25]], "relaxed_in": "r²SCAN", "starting_structure": "a calculated one from the Open Quantum Materials Database"}, "ground_state": {"method": "r²SCAN", "program": "dft", "energy_above_hull_meV_per_atom": 42, "magnetic_order": "ferromagnetic"}, "notes_on_the_results": {"notes": ["By Löwdin's projections, V's d orbitals hold 3.33 electrons, and dxy + dx²−y² − (dxz + dyz)/2 − dz² is 0.00, with z along the axis of Vzz. These counts move charge from anions to cations, so they compare only between sites with like neighbours, and to about 0.03 electron. A positive imbalance makes Vzz more positive, but uneven p orbitals, which aren't counted, often outweigh it.", "Where the asymmetry is near 1, Vzz's sign and axis say little.", "The remaining notes are on the crystal's structure and ground state.", "The crystal lies 42 meV per atom above another structure of this formula, one built by analogy with a form of KSrVO₄, in space group P2_12_12_1."]}, "run_times": {"this_property": ["r²SCAN single point with electric field gradients, 2 runs (14 atoms, spin-polarised): 27 s (420 k-points) and 2.2 min (1,008 k-points) on 16 vCPUs.", "r²SCAN single point (14 atoms, 480 k-points, spin-polarised): 86 s on 16 vCPUs (Intel Xeon).", "Together these used 65 vCPU-minutes."]}}